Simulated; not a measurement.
{"formula": "HoIr2", "space_group": "Fd-3m", "property": "relaxed structure and ground state", "method": {"name": "vdW-DF-cx", "program": "VASP 6.6.1", "in_general": "The crystal is relaxed with density functional theory in VASP, a plane-wave PAW code, using vdW-DF-cx, a nonlocal van der Waals functional, with spin. DFT starts from a learned potential's guess (PET-MAD or PET-OMat) where that lies near the starting structure, and from the starting structure too where the guess goes far. A few collinear magnetic orders are tried wherever a moment survives, and the relaxation keeps the starting symmetry unless such an order lowers it. All this is at 0 K, for perfectly ordered crystals, without zero-point energy, spin–orbit coupling or a Hubbard U. VASP gives the energies, forces and stresses, and our own optimiser moves the atoms and the cell, with the stress corrected for the finite cutoff.", "caveats": ["Holding 4f in the core can leave false steps in formation energy against La and Lu, which keep it in the valence. We haven't measured them in vdW-DF-cx. A frozen 4f shell overstates the lanthanides' contraction. In our r²SCAN tests against measured cells, insulators' volumes were typically 2% too large with Pr or Nd and 1 to 2% too small with Dy to Tm, against 0.5% too large with Y, La or Lu.", "Our PAW files hold the 4f electrons of Ho in the core, as those of a trivalent ion, so its 4f moments and levels are left out unless a method treats that shell by name."]}, "notes": ["Ho is calculated as trivalent, with its 4f electrons held in the core, so their moment and levels are left out.", "Holding 4f in the core can leave false steps in formation energy against La and Lu, which keep it in the valence. We haven't measured them in vdW-DF-cx. A frozen 4f shell overstates the lanthanides' contraction. In our r²SCAN tests against measured cells, insulators' volumes were typically 2% too large with Pr or Nd and 1 to 2% too small with Dy to Tm, against 0.5% too large with Y, La or Lu."], "values": {"volume_Å3_per_atom": 17.44, "density_g_per_cm3": 17.44, "formation_energy_eV_per_atom": -0.827, "band_gap_eV": 0.0, "magnetic_order_without_4f_moments": "none"}, "structure": {"origin_choice": 2, "cell": {"a": 7.48}, "sites": [["Ho", "8a", 0.125, 0.125, 0.125], ["Ir", "16d", 0.5, 0.5, 0.5]], "relaxed_in": "vdW-DF-cx", "starting_structure": "a measured one from the Crystallography Open Database", "before_relaxation": {"space_group": "Fd-3m", "origin_choice": 2, "cell": {"a": 7.503}, "sites": [["Ho", "8a", 0.125, 0.125, 0.125], ["Ir", "16d", 0.5, 0.5, 0.5]]}}, "measured": ["Measured at an unlisted temperature: a = 7.503 Å (Felcher and Koehler, Physical Review 131, 1518, 1963; COD 1523599). The relaxed volume is 0.9% smaller."], "notes_on_the_results": {"notes": ["Relaxed HoIr₂: space group Fd-3m, 6 atoms in the primitive cell, 17.44 Å³ per atom, 17.44 g/cm³", "Neighbours: Ho has 12 Ir at 3.10 Å and 4 Ho at 3.24 Å. Ir has 6 Ir at 2.64 Å and 6 Ho at 3.10 Å [icosahedron].", "Formation energy: −0.827 eV per atom, from hcp Ho (space group P6_3/mmc) and fcc Ir (space group Fm-3m).", "Magnetism: no moments. No lower state came from starting with parallel spins. Ho's 4f moment is left out, since its 4f electrons are held in the core.", "Band gap (vdW-DF-cx): none, so it is a metal. The density of states at the Fermi level, averaged over about 0.1 eV, is 0.52 per eV per atom."]}, "run_times": {"this_calculation": ["VASP, vdW-DF-cx single point, 4 runs (6 atoms): from 19 s (6×6×6 k-mesh, light settings) to 45 s (6×6×6 k-mesh, spin-polarised, light settings) on 16 vCPUs, summing to 2.0 min.", "The learned potential PET-OMat, finite-difference Hessian to precondition DFT's relaxation (6 atoms): 8 s on 4 vCPUs (Intel Xeon).", "VASP, vdW-DF-cx relaxation (6 atoms, 6×6×6 k-mesh, 3 steps): 74 s on 16 vCPUs (AMD EPYC).", "VASP, vdW-DF-cx single point with band energies (6 atoms, 432 k-points, bands at 45 k-points): 48 s on 16 vCPUs (Intel Xeon).", "Together these used 66 vCPU-minutes."]}}